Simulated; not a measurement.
{"formula": "Zr3CoZn", "space_group": "C2/m", "property": "magnetic ground state among collinear orders", "method": {"name": "r²SCAN", "program": "dft", "known_error": "On metals of V to Ni other than oxides and halides in our tests, it told rightly whether a magnet has a net moment or is an antiferromagnet in 82 of 96, made strong magnets' net moments 14% too large on average, and gave moments to 13 of 22 that have no magnetic order. Its competing phases and elements may have used any of our builds. Put on one zero, their energies agreed within 0.13 meV per atom in nine of ten, but about one magnetic run in fifty ended in another state."}, "notes": ["r²SCAN puts the magnetic metals Cr, Fe and Co too low in energy beside many of their compounds, so one that has been made can seem unstable, most of all where that element is among its competing phases."], "structure": {"cell": {"a": 9.187, "b": 6.009, "c": 7.662, "beta": 115.5}, "sites": [["Zr", "4i", 0.0217, 0, 0.2316], ["Zr", "4i", 0.2964, 0, 0.6818], ["Zr", "4i", 0.3071, 0, 0.1193], ["Co", "4g", 0, 0.2971, 0], ["Zn", "4h", 0, 0.2962, 0.5]], "relaxed_in": "r²SCAN", "starting_structure": "a calculated one from the Alexandria database"}, "values": {"magnetic_order": "none", "kind_of_order_is_decided_in_this_method": true, "net_moment_μB_per_formula_unit": 0.0}, "ground_state": {"method": "r²SCAN", "program": "dft", "energy_above_hull_meV_per_atom": 114}, "notes_on_the_results": {"notes": ["No lower state came from starting with parallel or opposed spins."]}}